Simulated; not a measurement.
{"formula": "BeInF5", "space_group": "C2/c", "property": "orbital make-up of the electronic states", "method": {"name": "r²SCAN, with Löwdin's projections of the states", "program": "our DFT code", "known_error": "In our tests on 61 crystals, our DFT code and VASP agreed within 0.05 eV on a centre and 1 point on a share nine times in ten, but another choice of orbitals often changes a share by 10 to 60% of itself, and typically moves a centre by 0.1 eV, or by 0.3 for an early metal's d and 0.7 for a metal's p."}, "notes": ["Our DFT code projects the states on free atoms' orbitals, made orthogonal by Löwdin's method, and our own script averages over energy, so counts and shares are approximate.", "A shell's centre is the mean energy of the middle 80% of its filled states, over all its element's atoms, and its marks are the means around their 10% and 90% points. Its count includes its share of the bonds, so a formally empty shell has one too.", "What a shell has below the lowest energy that is counted, as in the 2s bands of N, O and F, is left out, so its count can be short.", "Energies are from the valence-band top, and states are counted down to −12 eV, or −17 for In 5s. A shell may have gaps between its marks, so its centre is a mean and needn't be a level. Weight in a distant band can pull a mark far out, and the centre too.", "The shares of the highest filled and the lowest empty state are means over any states that are degenerate with them. Those within 0.3 eV can differ, since a flatter band nearby can outweigh that state.", "The rest of the states lies in shells that aren't named, such as most elements' outer s, or in no orbital, as between the atoms.", "These states are calculated without spin–orbit coupling, which would split In 5p.", "The remaining notes are on the crystal's structure and ground state.", "The gap of a halide in r²SCAN is typically 25 to 35% too narrow, by our tests."], "structure": {"cell": {"a": 7.79, "b": 7.226, "c": 7.664, "beta": 118.93}, "sites": [["Be", "4e", 0, 0.1451, 0.25], ["In", "4c", 0.25, 0.25, 0], ["F", "4e", 0, 0.6599, 0.25], ["F", "8f", 0.106, 0.2678, 0.1668], ["F", "8f", 0.1519, 0.0205, 0.4209]], "relaxed_in": "r²SCAN", "starting_structure": "a calculated one from the Alexandria database"}, "values": {"filled_shells": {"In 5s": {"electrons_per_atom": 0.4, "centre_eV": -4.38, "lower_mark_eV": -4.8, "upper_mark_eV": -2.8}, "In 5p": {"electrons_per_atom": 0.5, "centre_eV": -2.53, "lower_mark_eV": -3.6, "upper_mark_eV": -1.1}, "F 2p": {"electrons_per_atom": 5.6, "centre_eV": -1.34, "lower_mark_eV": -3.6, "upper_mark_eV": -0.3}}, "shares_within_0.3_eV_of_the_valence_band_top_percent": {"F 2p": 98, "the rest": 1}, "shares_within_0.3_eV_of_the_conduction_band_bottom_percent": {"In 5s": 58, "F 2p": 10, "In 5p": 2, "the rest": 29}, "shares_of_the_highest_filled_state_percent": {"F 2p": 98, "the rest": 2}, "shares_of_the_lowest_empty_state_percent": {"In 5s": 62, "F 2p": 9, "the rest": 30}}, "ground_state": {"method": "r²SCAN", "program": "our DFT code", "energy_above_hull_meV_per_atom": 12, "magnetic_order": "none"}, "run_times": {"this_property": ["Our DFT code, r²SCAN single point with density of states (14 atoms, 5×5×5 k-mesh, 12×12×12 k-mesh for the density of states): 37 s on 16 vCPUs (Intel Xeon)."]}}